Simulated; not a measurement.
{"formula": "Cs2HgCl4", "space_group": "Pnma", "property": "effective masses", "method": {"name": "r²SCAN+rVV10 without spin–orbit coupling or phonons, as the bare bands' conductivity masses, averaged over each edge's carriers at 300 K", "program": "The DFT code and BoltzTraP2 26.3.1", "known_error": "In our tests against HSE06 with spin–orbit coupling, r²SCAN's mean masses were 8% off for the electrons of 12 semiconductors and 13% off for the holes of nine, which were mostly too light."}, "notes": ["A carrier's mass is the harmonic mean over directions.", "The distance to the next band is the least at one k-point, among the states within 0.1 eV of the edge.", "The remaining notes are on the crystal's structure and ground state.", "The gap of a halide in r²SCAN+rVV10 is typically 25 to 35% too narrow, by our tests."], "values": {"electron_mass_mₑ": 0.7, "electron_masses_by_direction_mₑ": {"along b": 0.6, "along a": 0.7, "along c": 0.83}, "electron_density_of_states_mass_mₑ": 0.67, "effective_density_of_conduction_states_at_300_K_per_cm3": 1.4e+19, "conduction_bottom_at": "Γ", "distance_to_the_next_conduction_band_eV": 0.24, "hole_mass_mₑ": 1.8, "hole_masses_by_direction_mₑ": {"along b": 0.64, "along c": 19, "along a": 26}, "hole_density_of_states_mass_mₑ": 4.3, "effective_density_of_valence_states_at_300_K_per_cm3": 2.2e+20, "valence_top_at": "Γ", "distance_to_the_next_valence_band_eV": 0.0}, "structure": {"cell": {"a": 9.869, "b": 7.432, "c": 13.136}, "sites": [["Cs", "4c", 0.0186, 0.25, 0.1713], ["Cs", "4c", 0.3849, 0.25, 0.9145], ["Hg", "4c", 0.2877, 0.25, 0.577], ["Cl", "4c", 0.0351, 0.25, 0.9024], ["Cl", "4c", 0.1777, 0.25, 0.4036], ["Cl", "8d", 0.1729, 0.5171, 0.6544]], "relaxed_in": "r²SCAN+rVV10", "starting_structure": "a calculated one from the Materials Project"}, "ground_state": {"method": "r²SCAN+rVV10", "program": "dft", "energy_above_hull_meV_per_atom": 17, "magnetic_order": "none"}, "notes_on_the_results": {"notes": ["The remaining notes are on the crystal's structure and ground state.", "The crystal's relaxation began in space group P2_12_12_1 with 28 atoms in the primitive cell, and ended within 0.03 Å of the higher symmetry of space group Pnma.", "The crystal lies 17 meV per atom above another structure of this formula, one built by analogy with a form of Cs₂CdCl₄, in space group I4/mmm."]}, "run_times": {"this_property": ["r²SCAN+rVV10 single point with band energies, 6 runs (28 atoms, 12 k-points): from 25 s (bands at 21 k-points) to 4.8 min (bands at 320 k-points) on 16 vCPUs (AMD EPYC), summing to 13 min.", "BoltzTraP2, band interpolation and Boltzmann transport (28 atoms, 14 bands, 268 irreducible k-points): 6 s on 4 vCPUs (Intel Xeon).", "Together these used 3.5 vCPU-hours."]}}